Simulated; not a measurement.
{"formula": "Hf4C2Se", "space_group": "R-3m", "property": "magnetic moments under pressure", "method": {"name": "r²SCAN, from cells of slightly less and more volume with the shape and atoms relaxed, at 0 K", "program": "dft", "known_error": "In our tests of r²SCAN on three strongly magnetic metals, the net moment's fall with pressure was within 12% of the measured one in two of them, but three times too small in YFe₂, and in 29 crystals whose d ln m/d ln V was 1 or more, another meta-GGA found no magnetic order in half, and typically differed by a factor of two in the rest."}, "notes": ["The values leave out spin–orbit coupling."], "caution": "Some of these results are doubtful; see the notes after them.", "values": {"log_moment_slope_with_log_volume": null, "hydrostatic_bulk_modulus_GPa": 160}, "structure": {"cell": {"a": 3.374, "c": 34.455}, "sites": [["Hf", "6c", 0, 0, 0.1278], ["Hf", "6c", 0, 0, 0.2759], ["C", "6c", 0, 0, 0.4235], ["Se", "3a", 0, 0, 0]], "relaxed_in": "r²SCAN", "starting_structure": "a guess, made by putting other elements into a known structure and scaling its cell"}, "ground_state": {"method": "r²SCAN", "program": "dft", "energy_above_hull_meV_per_atom": 51, "magnetic_order": "ferromagnetic", "kind_of_order_is_decided_in_this_method": false}, "notes_on_the_results": {"notes": ["With 2% less and more volume (steps of 0.02 in ln V), and the shape and atoms relaxed, in the same magnetic order, the pressure changes by +3.34 and −3.06 GPa, which is a bulk modulus of 160 GPa. Each 1% of volume changes a by 0.33% and c by 0.35%.", "The integral of the spin density's size, which is 0.06 μB per atom, changes by +1.19% when squeezed and by −8.33% when stretched. Those make no single slope, as where the spin state changes. The squeezed side alone gives a d ln m/d ln V of −0.60 and the stretched side −4.17, and neither counts as a result.", "Its elastic constants didn't settle whether the structure is mechanically stable, and these results are for it with its symmetry kept.", "The remaining notes are on the crystal's structure and ground state.", "The magnetic order is undecided, since the lowest states are too close to rank with confidence. DFT often gives a metal weak moments that the real one lacks, so this one's may not be real."]}, "run_times": {"this_property": ["r²SCAN relaxation in a fixed cell, 5 runs (7 atoms, 1,024 k-points, spin-polarised): from 18 s (2 steps) to 34 s (3 steps) on 16 vCPUs, summing to 2.1 min."]}}